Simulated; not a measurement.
{"material": "amorphous SiO₂/largely crystalline HfO₂ with an oxide layer of 75% Zr and 25% Gd", "family": "dipole layers between amorphous silica and largely crystalline hafnia", "design": {"dopant": "Gd", "codopant": "Zr", "share": 75}, "added_cations_1e14_per_cm2": {"Gd": 1.81, "Zr": 5.44}, "method": "Learned potentials made this structure. NEP89 quenched the two films, and PET-MAD relaxed them, and then, with every mass set to 25 u, melted the middle of the stack at 5000 K, held it at 3200 K for 4.5 ps, cooled it to 1400 K in 9 ps and then to 100 K, and relaxed it. r²SCAN in VASP at 420 eV (PAW, Γ point, dipole correction) then relaxed it for up to 12 steps, towards 0.12 eV/Å. Atoms tagged 0 stayed where the potentials put them, and those tagged 2 moved as one body. A threshold shift is the vacuum step of a blank, which is the same stack with a layer of HfO₂, less this stack's. The learned potential is poor for open 4f shells, so it melted Y in place of Gd, and only the DFT relaxation tells the two apart. There Gd is trivalent, with its 4f electrons held in the core, so their levels are left out of the gap. Our DFT code has no PAW file of Eu, Gd or Yb with 4f in the core, so VASP calculated these cells. The undoped ones are our DFT code's.", "check_against_measurements": "This method missed its check: for six elements, differences between mean shifts were 0.32 V off, where 0.25 was allowed and predicting no change gives 0.44. That supports a large change's direction, and not its size. The other quantities are unchecked. Measured with Gd alone, in other stacks: about −0.35 V from a cap of unknown dose, though +0.11 V without the gate's silicon overlayer (Caraveo-Frescas et al., Applied Physics Letters, 2012). No measured shift was compared for Zr.", "limits": "There is no silicon channel, gate metal or fixed charge, and the layer was put at the interface by hand. The potentials have no explicit long-range electrostatics. PET-MAD's energies favour large dipoles more than r²SCAN's do, so it probably exaggerates differences between layers. The slab's free faces can set its gap. The melt's height is fixed by an assumed volume for each oxide, which the added thickness mostly repeats.", "note": "This is one small glass. Its step scatters from glass to glass by 0.6 to 1.2 V, depending on the layer, so only the mean of many is a prediction. A state's shares are of its weight inside VASP's PAW spheres, and another division would give other shares.", "zero_of_the_shifts": "The blank only adds HfO₂ to HfO₂, which should shift nothing, yet its vacuum step lies 0.26 ± 0.05 V from that of the stack with no layer, for an unknown cause. So the zero of these shifts is unsure by about that much, and those from the blank were mostly more negative than the measured ones. This layer's mean shift is negative from the blank and positive from the stack with no layer, so the calculation doesn't show which way it moves a threshold.", "threshold_shift_of_all_cells_V": {"mean": -0.094, "standard_error": 0.072, "cells": 128, "mean_from_the_stack_with_no_layer": 0.171}, "r2SCAN": {"vacuum_step_hafnia_less_silica_eV": -1.758, "slab_gap_eV": 4.277, "highest_filled_state_shares": {"O": 0.94, "Si": 0.0, "Hf": 0.0, "Gd": 0.05, "Zr": 0.01}, "lowest_empty_state_shares": {"O": 0.13, "Si": 0.0, "Hf": 0.84, "Gd": 0.0, "Zr": 0.03}, "threshold_shift_V": 0.376, "largest_force_left_eV_per_angstrom": 0.416, "dopants": {"Gd": {"effective_coordination_number": 3.91, "oxygen_bond_angstrom": 2.216, "share_of_its_oxygens_on_Si": 0.78, "share_of_its_oxygens_on_Hf": 0.22}, "Zr": {"effective_coordination_number": 5.05, "oxygen_bond_angstrom": 2.076, "share_of_its_oxygens_on_Si": 0.38, "share_of_its_oxygens_on_Hf": 0.54}}, "Si_O_Si_bridges": 41, "oxygens_on_one_Si": 15, "O_O_bonds": 0}, "structure_from_the_learned_potentials": {"cell_angstrom": [10.5, 10.5, 29.0], "elements": "O O O O O O O O Si O Si O O O Si O Si O O Si O Si O O Si Si Si O O O Si O O O Si O Si O O O Si O O O O O O O O Si Si Si Si O Si O O O O Si O O Si O Si O Si O O O Si Si Hf O O Hf Hf O O O O Hf O O O O O Hf O Hf O O O O Hf O O Hf O Hf O Hf O O O O O O Hf O O O O Hf Hf Hf O Hf O O Hf O O O Hf O Hf O O O Hf Hf O O Hf O Hf O O O Hf O Hf O O O Gd O O O Zr O O O O O Zr O Zr Zr Zr O O Zr Gd O O", "tags": "00101010110110110010100000011110010101010110100010100010111100111010101121212222121221211112112121121212221122221211212211212212212211211112121111111111111111111111111", "positions_angstrom": [[5.346, 7.885, 5.491], [6.791, 5.822, 5.891], [7.158, 2.051, 10.341], [0.037, 2.566, 6.707], [1.603, 9.386, 17.659], [3.437, 4.273, 8.126], [10.311, 7.168, 13.069], [1.665, 0.792, 5.738], [4.346, 8.304, 13.568], [6.891, 3.471, 12.721], [1.586, 2.216, 6.501], [7.204, 5.085, 9.793], [0.867, 10.462, 10.72], [2.336, 8.826, 7.237], [7.385, 0.597, 9.579], [1.564, 3.522, 9.563], [7.77, 0.373, 6.339], [4.191, 5.452, 5.867], [1.212, 4.878, 11.685], [1.474, 7.513, 7.713], [5.271, 1.373, 12.19], [8.383, 5.905, 6.161], [7.542, 0.557, 7.935], [5.347, 9.317, 7.687], [9.937, 8.491, 5.951], [5.214, 8.133, 8.802], [2.143, 9.734, 5.876], [10.36, 2.538, 11.176], [5.658, 5.982, 11.7], [4.176, 8.592, 9.984], [0.74, 1.245, 11.638], [5.153, 6.782, 7.886], [8.458, 3.424, 8.026], [4.037, 3.39, 12.384], [2.932, 2.97, 8.94], [5.451, 8.915, 12.386], [5.375, 6.476, 6.289], [8.507, 9.032, 12.875], [8.534, 5.994, 7.786], [4.977, 6.982, 14.459], [9.028, 3.075, 6.528], [6.065, 10.284, 10.071], [9.796, 4.784, 9.866], [8.937, 9.77, 6.04], [3.574, 0.067, 11.293], [9.098, 7.178, 5.414], [3.725, 9.862, 5.435], [1.899, 6.135, 6.934], [8.618, 10.434, 10.484], [8.52, 4.809, 8.896], [8.716, 7.377, 12.85], [2.922, 4.879, 6.695], [5.168, 9.394, 6.058], [10.449, 7.977, 7.405], [4.921, 9.711, 11.051], [0.84, 8.941, 5.172], [7.769, 6.61, 13.914], [2.131, 1.801, 12.246], [6.479, 7.691, 9.744], [1.097, 8.612, 16.32], [6.382, 10.398, 5.625], [2.355, 1.893, 7.887], [8.765, 10.423, 12.107], [3.862, 2.319, 10.066], [6.708, 2.081, 11.916], [8.192, 1.866, 5.831], [3.71, 1.873, 11.668], [2.261, 3.598, 5.903], [1.664, 7.384, 9.292], [8.988, 4.465, 5.676], [0.461, 3.959, 10.605], [6.845, 6.402, 10.677], [3.826, 2.654, 23.403], [3.811, 4.868, 19.64], [2.537, 4.407, 23.773], [10.265, 0.882, 15.085], [1.16, 4.406, 22.303], [0.038, 9.656, 22.007], [7.818, 6.149, 21.813], [7.812, 9.651, 21.812], [5.628, 1.566, 15.677], [3.822, 9.654, 23.404], [6.871, 9.915, 17.941], [5.291, 6.155, 22.006], [4.977, 7.904, 23.824], [2.105, 2.386, 18.193], [2.564, 9.654, 21.821], [5.203, 6.224, 19.187], [1.485, 4.201, 20.219], [5.488, 3.143, 16.695], [2.278, 7.679, 15.752], [7.782, 7.903, 23.765], [4.045, 10.292, 19.273], [4.455, 9.495, 14.636], [1.16, 7.907, 22.305], [9.72, 0.393, 17.136], [2.532, 0.904, 23.775], [5.872, 9.762, 19.569], [1.231, 7.876, 20.215], [3.828, 6.154, 23.401], [6.445, 0.998, 20.236], [6.411, 4.406, 22.298], [7.226, 3.358, 17.584], [10.223, 7.907, 23.828], [4.978, 4.405, 23.826], [2.534, 7.907, 23.777], [8.936, 2.151, 19.459], [3.063, 5.342, 14.04], [9.071, 9.654, 23.396], [2.568, 6.158, 21.82], [0.04, 2.657, 22.007], [5.287, 9.656, 22.008], [1.276, 2.019, 15.282], [9.073, 2.655, 23.397], [3.17, 2.973, 19.752], [1.744, 3.471, 16.491], [4.974, 0.906, 23.828], [0.006, 1.714, 18.546], [7.781, 0.907, 23.761], [10.221, 0.905, 23.825], [10.15, 5.609, 17.141], [6.603, 4.738, 20.063], [7.784, 4.408, 23.774], [6.38, 7.748, 20.097], [6.404, 0.906, 22.296], [7.815, 2.663, 21.813], [8.589, 9.056, 17.476], [0.043, 6.157, 22.012], [10.225, 4.404, 23.827], [6.099, 4.552, 15.044], [1.158, 0.906, 22.303], [9.072, 6.153, 23.399], [10.419, 3.507, 17.454], [4.948, 2.684, 18.706], [6.407, 7.906, 22.295], [3.658, 4.033, 16.372], [1.988, 6.077, 19.617], [0.937, 5.11, 15.53], [8.222, 6.863, 11.407], [2.566, 2.652, 21.821], [8.481, 6.846, 19.763], [5.288, 2.656, 22.008], [7.058, 2.821, 19.461], [10.088, 5.882, 19.145], [1.188, 0.754, 20.025], [8.606, 1.992, 14.957], [6.32, 10.397, 14.648], [9.036, 8.637, 19.378], [8.542, 5.252, 15.961], [0.532, 9.568, 15.155], [3.406, 6.097, 15.902], [3.646, 7.444, 19.319], [10.275, 7.7, 16.779], [7.465, 8.626, 15.745], [7.82, 6.909, 17.844], [5.208, 6.237, 17.156], [6.944, 6.626, 15.796], [7.579, 0.885, 12.702], [2.254, 9.51, 19.531], [0.93, 5.554, 13.474], [8.19, 3.856, 14.415], [10.14, 0.604, 12.826], [1.896, 5.652, 17.66], [4.965, 4.859, 13.18], [2.059, 8.696, 10.9], [9.818, 4.341, 13.537], [3.009, 7.946, 12.756]]}, "structure_after_r2SCAN": {"cell_angstrom": [10.5, 10.5, 29.0], "elements": "O O O O O O O O Si O Si O O O Si O Si O O Si O Si O O Si Si Si O O O Si O O O Si O Si O O O Si O O O O O O O O Si Si Si Si O Si O O O O Si O O Si O Si O Si O O O Si Si Hf O O Hf Hf O O O O Hf O O O O O Hf O Hf O O O O Hf O O Hf O Hf O Hf O O O O O O Hf O O O O Hf Hf Hf O Hf O O Hf O O O Hf O Hf O O O Hf Hf O O Hf O Hf O O O Hf O Hf O O O Gd O O O Zr O O O O O Zr O Zr Zr Zr O O Zr Gd O O", "tags": "00101010110110110010100000011110010101010110100010100010111100111010101121212222121221211112112121121212221122221211212211212212212211211112121111111111111111111111111", "positions_angstrom": [[5.346, 7.885, 5.491], [6.791, 5.822, 5.891], [7.071, 2.163, 10.298], [0.037, 2.566, 6.707], [1.483, 9.764, 17.399], [3.437, 4.273, 8.126], [10.331, 7.506, 12.856], [1.665, 0.792, 5.738], [4.208, 8.519, 13.477], [6.856, 3.68, 12.638], [1.586, 2.216, 6.501], [7.209, 5.106, 9.794], [0.84, 10.704, 10.619], [2.336, 8.826, 7.237], [7.344, 0.702, 9.55], [1.572, 3.484, 9.611], [7.77, 0.373, 6.339], [4.191, 5.452, 5.867], [1.264, 5.098, 11.581], [1.474, 7.513, 7.713], [5.259, 1.519, 12.276], [8.383, 5.905, 6.161], [7.542, 0.557, 7.935], [5.347, 9.317, 7.687], [9.937, 8.491, 5.951], [5.214, 8.133, 8.802], [2.143, 9.734, 5.876], [10.355, 2.749, 11.294], [5.652, 6.132, 11.625], [4.161, 8.628, 9.956], [0.727, 1.414, 11.633], [5.153, 6.782, 7.886], [8.458, 3.424, 8.026], [4.001, 3.532, 12.285], [2.932, 2.97, 8.94], [5.38, 9.044, 12.35], [5.375, 6.476, 6.289], [8.401, 9.189, 12.726], [8.534, 5.994, 7.786], [4.871, 7.276, 14.389], [9.028, 3.075, 6.528], [6.046, 10.372, 10.062], [9.828, 4.854, 9.811], [8.937, 9.77, 6.04], [3.575, 0.177, 11.25], [9.098, 7.178, 5.414], [3.725, 9.862, 5.435], [1.899, 6.135, 6.934], [8.61, 10.611, 10.431], [8.52, 4.809, 8.896], [8.708, 7.57, 12.724], [2.922, 4.879, 6.695], [5.168, 9.394, 6.058], [10.449, 7.977, 7.405], [4.879, 9.772, 10.978], [0.84, 8.941, 5.172], [7.774, 6.808, 13.811], [2.143, 1.894, 12.25], [6.516, 7.76, 9.696], [0.882, 8.918, 16.136], [6.382, 10.398, 5.625], [2.355, 1.893, 7.887], [8.732, 10.594, 12.046], [3.907, 2.356, 10.042], [6.679, 2.258, 11.887], [8.192, 1.866, 5.831], [3.708, 1.959, 11.652], [2.261, 3.598, 5.903], [1.663, 7.356, 9.287], [8.988, 4.465, 5.676], [0.494, 4.09, 10.597], [6.875, 6.467, 10.619], [3.65, 3.252, 23.167], [3.738, 5.465, 19.482], [2.361, 5.005, 23.537], [10.078, 1.181, 14.977], [0.985, 5.004, 22.067], [-0.138, 10.254, 21.771], [7.642, 6.747, 21.577], [7.637, 10.249, 21.576], [5.414, 1.927, 15.595], [3.647, 10.252, 23.168], [6.71, 10.385, 17.698], [5.116, 6.753, 21.769], [4.801, 8.502, 23.588], [1.972, 2.849, 18.06], [2.388, 10.252, 21.585], [5.111, 6.794, 18.921], [1.372, 4.824, 19.997], [5.371, 3.547, 16.537], [2.025, 7.983, 15.481], [7.606, 8.501, 23.529], [3.922, 10.835, 19.06], [4.182, 9.783, 14.469], [0.984, 8.505, 22.069], [9.537, 0.774, 17.01], [2.356, 1.502, 23.539], [5.748, 10.322, 19.352], [1.091, 8.422, 19.982], [3.652, 6.752, 23.165], [6.315, 1.562, 20.006], [6.236, 5.004, 22.062], [7.121, 3.716, 17.393], [10.047, 8.505, 23.592], [4.803, 5.003, 23.59], [2.358, 8.505, 23.54], [8.818, 2.695, 19.284], [3.039, 5.585, 13.878], [8.895, 10.252, 23.16], [2.392, 6.756, 21.584], [-0.135, 3.255, 21.771], [5.111, 10.254, 21.772], [1.202, 2.15, 15.128], [8.897, 3.253, 23.161], [3.029, 3.586, 19.552], [1.66, 3.659, 16.225], [4.798, 1.504, 23.592], [-0.174, 2.148, 18.359], [7.605, 1.505, 23.525], [10.045, 1.503, 23.589], [10.141, 5.92, 16.966], [6.542, 5.359, 19.801], [7.608, 5.006, 23.538], [6.168, 8.339, 19.923], [6.228, 1.504, 22.06], [7.639, 3.261, 21.577], [8.381, 9.434, 17.278], [-0.132, 6.755, 21.776], [10.05, 5.002, 23.591], [6.024, 4.852, 14.922], [0.982, 1.504, 22.067], [8.897, 6.751, 23.163], [10.351, 3.838, 17.169], [4.823, 3.272, 18.579], [6.231, 8.504, 22.059], [3.509, 4.355, 16.225], [1.973, 6.68, 19.431], [1.016, 5.391, 15.371], [8.263, 6.931, 11.314], [2.39, 3.25, 21.585], [8.202, 7.204, 19.533], [5.113, 3.254, 21.772], [6.945, 3.371, 19.281], [9.724, 6.198, 18.881], [0.999, 1.236, 19.81], [8.56, 2.442, 14.803], [6.04, 10.751, 14.488], [8.821, 8.992, 19.144], [8.448, 5.654, 15.931], [0.17, 9.816, 15.007], [3.195, 6.412, 15.762], [3.542, 8.022, 19.046], [10.086, 8.018, 16.69], [7.294, 8.96, 15.539], [7.324, 7.384, 17.72], [4.976, 6.55, 16.944], [6.779, 6.982, 15.654], [7.585, 1.088, 12.662], [2.127, 10.046, 19.268], [0.985, 5.919, 13.305], [8.158, 4.302, 14.286], [10.106, 0.745, 12.772], [1.768, 6.181, 17.518], [4.889, 5.025, 13.068], [1.927, 8.844, 10.785], [9.818, 4.783, 13.454], [2.898, 8.076, 12.653]]}, "run_times": ["melt and quench of 2 cells with the learned potential PET-MAD, 64 runs (167 atoms): 2,199 to 8,080 s each on 4 vCPUs (AMD EPYC, Intel Xeon).", "r²SCAN relaxation in VASP, 128 runs (167 atoms): 835 to 5,429 s each on 16 vCPUs (AMD EPYC, Intel Xeon).", "HSE06 single point in VASP, 4 runs (167 atoms): 1,705 to 3,071 s each on 16 vCPUs (AMD EPYC, Intel Xeon)."]}